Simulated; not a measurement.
{"defect": "a vacancy of O", "passivant": "NH", "place": "0.1 Å into the amorphous Al₂O₃ from interface 1, amorphous ZrO₂ under amorphous Al₂O₃", "stack": "amorphous ZrO₂ on amorphous Al₂O₃", "series": ["the passivants of one O vacancy (at O247, a vacancy of O) in a stack of amorphous ZrO₂ on amorphous Al₂O₃, by the passivant"], "model": "The clean cell has 250 atoms and is 11.0 × 11.0 Å in the plane. It repeats 12 Å of amorphous ZrO₂ and 11 Å of amorphous Al₂O₃, with no vacuum. The periodic stack has 12 Å of amorphous ZrO₂ and 11 Å of amorphous Al₂O₃, with two abrupt interfaces and no hydrogen. Both glasses were melted and quenched together, with walls to keep their cations from mixing, on the learned potential NEP89, and then annealed on the learned potential PET-MAD, while a restraint kept the layers from polarising along the normal. This one was chosen from 8 that r²SCAN relaxed, by their energies, gaps, built-in fields and odd coordinations. It was made with Hf, of which Zr then replaced all. r²SCAN aged it by keeping whichever of 294 local disturbances lowered it, and relaxed its atoms and its period at a fixed area. The glass rearranged a little on that replacement, with atoms moving by up to 1.3 Å. It is one model of many possible local structures.", "method": "Plane-wave PAW DFT in our DFT code, with waves that fade out about a cutoff of 510 eV and end at 561, the one k-point (¼, ¼, ¼) and 0.01 eV of Gaussian smearing. The meta-GGA r²SCAN and the screened hybrid HSE06 each relaxed all the atoms, at a fixed lattice. The learned potential PET-MAD, which knows no charge, relaxed 50 starts of the bare defect and 84 with the passivant, and proposed their forms. Rough neutral single points, and then the relaxed states' orbitals, suggested which charges could be stable with the Fermi level between about -0.3 and 5.4 eV on HSE06's scale below. No charge past ±4 was tried, nor past ±2 in a cell that differs from the clean one only by an O atom or an added H. This case is an exception, as its search went on to +6. r²SCAN relaxed the likeliest forms, and any that were built by rule, with the charge +2, +1, 0 or −1 when bare and +6, +5, +4, +3, +2, +1 or 0 with the passivant. In each charge that the bare defect or the passivated one held, it also relaxed any new form among the lowest two that another learned potential found from those forms and 32 or more distortions. For the bare and the passivated defect that search had two rounds, whose starts and forms are counted together, repeats included. The second had more and other distortions, and handed up to twice as many forms to r²SCAN. There were also starts with the guest bonded to nearby O atoms, as nitrite, sulfite or selenite, and with any H of its own as a proton beside it. HSE06 relaxed the lowest of them, and further starts. Each charge's lowest state was then solved again with a free spin and a search for lower electronic states. A charge counts only if it stays at the defect, and its periodic images are removed by this study's own solution of Komsa and Pasquarello's model for layered dielectrics. The single points are only of the charges that HSE06 holds. So small a cell can't show a shallow level. A layer's band edges are calculated apart, in the same functional on a k-mesh, and lined up by the potential at its inner atoms. They are the bulk material's, and lack a thin layer's confinement, though a monolayer's are those of the lone sheet. A crystal's have r²SCAN's shift from spin–orbit coupling, which nothing else has, and a glass's lie in the tails of its bands. No energy has vibrations or temperature.", "known_errors": "Against 10 measured activation energies of H₂'s reaction with dangling bonds and of the H's loss, with zero-point terms, HSE06 was 0.35 eV off on average (16% of their size). That missed our marks, but beat predicting no change between like cases. The others' mean misses were: HISS 0.36 eV (17%), r²SCAN 0.39 eV (18%). At the Si and Ge of a channel, its barriers counted from H₂ in the gas were on average 0.33 eV too low (21%), and its energies to free an H atom 0.48 eV too high (18%). Some of the measured barriers count from H₂ dissolved in the oxide, which could move that first error by 0.1 eV (6%) either way. Those are all in Si, SiGe, SiC or SiO₂, and no other material's, passivant's or step's energy was checked. r²SCAN's anharmonic X–H stretches were on average 2.6% from 12 measured ones, some of them on free surfaces. That failed our check, as it did no better between like cases than predicting no change. Against 10 measured levels of dangling bonds at Si and SiC under SiO₂, HSE06 was 0.58 eV off on average (28% of the gap). That failed our check, as it did no better between like cases than predicting no change. On Si its +1/0 levels were on average 0.31 eV too low (28%), and its 0/−1 levels 0.13 eV too high (12%). On SiC those of a C adatom over a second-layer C, which may not be the measured centre, were 2.01 eV too high (62%). Against 46 measured levels of main-group defects in bulk crystals, placed in the middle of such stacks' channels, HSE06 gave a value for 43, and was 0.13 eV off on average (7% of the gap). That missed our marks, but beat predicting no change between like cases. Against 24 measured levels of transition metals placed likewise, HSE06 was 0.18 eV off on average (13% of the gap). That passed our check. Against 9 measured levels in insulators, which are less surely assigned, HSE06 gave a value for 7, and was 0.54 eV off on average (8% of the insulator's calculated gap), mostly too low. That missed our marks, but beat predicting no change between like cases. Against 36 measured valence offsets at insulators, HSE06 was 0.73 eV off on average (36% of their size), mostly too low. That missed our marks, but beat predicting no change between like cases. HSE06's isotropic hyperfine couplings were a median of 22% from 9 measured ones. That missed our marks, but beat predicting no change between like cases. A 4×4 k-mesh moved r²SCAN's formation energies of seven defects by up to 0.03 eV (about 1%) in a stack on Si that is 12 Å wide, and a Si vacancy's by 0.18 eV (about 5%) in one of 11 Å. The search for forms had one round unless the method says two, and it can miss a lower one, above all in a glass. After one round, a harder search put some charge over 0.1 eV lower in r²SCAN in 18 of 70 random defects, by 0.55 eV on average (19% of those formation energies) and up to 1.3. After two, a third round did so in 8 of 50 others, by 0.47 eV on average (23% of those formation energies) and up to 1.0. A state with fewer than two unpaired electrons had our DFT code's light search for lower electronic states, and its standard one lowered none of 180 such states. In 139 defects, VASP's r²SCAN levels on the same structures differed by 0.02 eV on average (0.8% of the first layer's HSE06 gap). In 73 cases drawn at random, a wider search from another seed found a passivated form over 0.1 eV lower in r²SCAN for 21, by up to 3.44 eV (74% of its binding energy). In 69 cases, VASP's r²SCAN binding energy on the same structures differed by 0.03 eV on average (0.5%).", "notes": ["In HSE06's charge +6 the group has come apart, as H252 has left it.", "In HSE06's charge +5 the group has come apart, as H252 has left it.", "In HSE06's charge +4 the group has come apart, as H252 has left it.", "In HSE06's charge +3 the group has come apart, as H252 has left it.", "In HSE06's charge +4 the passivated vacancy has moved or spread, by the test that the bare one has. Such a charge's energies and levels include that rearrangement.", "At a level outside the gap of amorphous ZrO₂, one of the two charges would in time give its carrier to those bands. It stays at the defect here, since this thin cell's gap is wider or its own atoms hold it.", "Bare: In HSE06 these atoms have left their sites in the clean stack, by up to 2.5 Å: in charge +2, Al134. The energies and levels of such a charge include that rearrangement.", "Bare: No vacancy was annealed. An ionic glass can close up around an ionised one, so charge +2 may reach lower forms, which would raise its levels. In two bulk cells of amorphous IGZO, anneals gained 0.5 to 0.9 eV, though much of that may have been the glass's own ageing.", "Bare: A level within about 1 eV of an edge of amorphous Al₂O₃ may be that of a carrier which the glass traps by itself, beside the defect.", "With the passivant: In HSE06 these atoms have left their sites in the clean stack, by up to 2.5 Å: in charge +6, +5, +4 and +3, O50. The energies and levels of such a charge include that rearrangement.", "With the passivant: In charge +5 the atoms ended in different forms in HSE06 and r²SCAN, so part of their difference is one of structure.", "With the passivant: A level within about 1 eV of an edge of amorphous ZrO₂ may be that of a carrier which the glass traps by itself, beside the defect.", "Bare: In HSE06's charge +2 the atoms that have moved or rebonded reach nearly or right across the cell, so that form may need its own periodic images."], "conventions": "Edges, levels and orbitals count from each functional's own valence edge of amorphous ZrO₂, where that layer comes nearest to the bare defect. A built-in field makes that edge vary with depth, which moves any energy that changes the charge. A binding energy is what it takes to remove the passivant, and a reaction energy is negative where passivation gives energy off. An energy at an edge or at mid-gap has the Fermi level there in amorphous ZrO₂, and each defect in its lowest held charge. Atoms keep their numbers in the clean stack, added ones follow those, and z runs across the layers. Each near atom is at its periodic image nearest the defect, so a bond may cross the cell's edge. An IAO charge is an atom's charge in our DFT code's intrinsic atomic orbitals.", "band_edges_eV": {"HSE06": {"amorphous ZrO₂": {"valence": 0.0, "conduction": 5.06}, "amorphous Al₂O₃": {"valence": -0.05, "conduction": 5.39}}, "HISS": {"amorphous ZrO₂": {"valence": 0.0, "conduction": 5.85}, "amorphous Al₂O₃": {"valence": -0.12, "conduction": 6.39}}, "TASK": {"amorphous ZrO₂": {"valence": 0.0, "conduction": 4.67}, "amorphous Al₂O₃": {"valence": 0.03, "conduction": 6.14}}, "r²SCAN": {"amorphous ZrO₂": {"valence": 0.0, "conduction": 3.99}, "amorphous Al₂O₃": {"valence": 0.04, "conduction": 4.41}}}, "binding_energy_eV": {"against a free NH radical": {"with both in charge +2": {"HSE06": 1.93, "HISS": 1.83, "r²SCAN": 2.04}, "with both in charge +1": {"HSE06": 4.28, "HISS": 4.48, "r²SCAN": 4.54}, "with both in charge 0": {"HSE06": 6.82, "HISS": 7.08, "r²SCAN": 7.01}, "at the valence edge": {"HSE06": 7.11, "HISS": 8.61, "r²SCAN": 4.22}, "at mid-gap": {"HSE06": 3.68, "HISS": 3.45, "r²SCAN": 4.38}, "at the conduction edge": {"HSE06": 6.41, "HISS": 6.5, "r²SCAN": 7.01}}}, "reaction_energy_at_mid-gap_eV": {"exchanging atoms with N₂ molecules and H₂ molecules": {"r²SCAN": -0.92}, "from NH₃, giving off H₂": {"r²SCAN": 0.07}}, "effect on the gap of amorphous ZrO₂": {"bare, it has a deep level in the gap; with the passivant, it has a deep level in the gap, though the search didn't reach charge +8, which may be lower": ["HSE06", "HISS", "TASK", "r²SCAN"]}, "lowest_held_charges_as_the_Fermi_level_rises_through_that_gap": {"bare": {"HSE06": ["+2", "0", "−1"], "HISS": ["+2", "0", "−1"], "TASK": ["+2", "0", "−1"], "r²SCAN": ["+2", "0"]}, "passivated": {"HSE06": ["+6", "+5", "+2", "0"], "HISS": ["+6", "+5", "+2", "0"], "TASK": ["+6", "+5", "+2", "0"], "r²SCAN": ["+5", "+2", "0"]}}, "charge_transition_levels_eV": {"bare": {"+2/+1, which are never the lowest together in HSE06": {"HSE06": 4.72, "HISS": 5.33, "TASK": 4.4, "r²SCAN": 3.93}, "+2/0": {"HSE06": 4.1, "HISS": 4.74, "TASK": 3.66, "r²SCAN": 3.32}, "+1/0, which are never the lowest together in HSE06": {"HSE06": 3.48, "HISS": 4.16, "TASK": 2.92, "r²SCAN": 2.7}, "0/−1": {"HSE06": 4.66, "HISS": 5.28, "TASK": 4.33}, "−1/−2": {"HSE06": 5.2, "HISS": 5.95, "TASK": 4.93}}, "passivated": {"+6/+5": {"HSE06": 0.57, "HISS": 0.79, "TASK": 0.09, "r²SCAN": -0.08}, "+5/+4, which are never the lowest together in HSE06": {"HSE06": 2.14, "HISS": 2.58, "TASK": 1.91, "r²SCAN": 1.41}, "+5/+2": {"HSE06": 1.54, "HISS": 1.99, "TASK": 0.76, "r²SCAN": 0.73}, "+4/+3, which are never the lowest together in HSE06": {"HSE06": 3.93, "HISS": 4.52, "TASK": 3.5, "r²SCAN": 3.11}, "+3/+2, which are never the lowest together in HSE06": {"HSE06": -1.46, "HISS": -1.12, "TASK": -3.14, "r²SCAN": -2.34}, "+2/+1, which are never the lowest together in HSE06": {"HSE06": 2.37, "HISS": 2.68, "TASK": 1.66, "r²SCAN": 1.43}, "+2/0": {"HSE06": 1.66, "HISS": 2.12, "TASK": 0.82, "r²SCAN": 0.83}, "+1/0, which are never the lowest together in HSE06": {"HSE06": 0.95, "HISS": 1.56, "TASK": -0.01, "r²SCAN": 0.23}}}, "agreement_of_the_functionals": {"spread_of_the_binding_energy_at_mid-gap": "0.93 eV, or 25% of HSE06's binding energy", "all_give_the_reaction_with_the_elements_one_sign": true}, "bare_at_mid-gap_in_HSE06": [{"charge": "+2", "net_spin_moment_mu_B": 0, "atoms": [{"atom": "Al131", "bonds_angstrom": {"O228": 1.737, "O244": 1.74, "O88": 1.769, "O82": 1.774}, "bond_angles_degrees": [88.9, 94.2, 108.4, 115.3, 118.6, 125.0], "iao_charge": 1.32, "iao_charge_in_the_clean_stack": 1.28}, {"atom": "Al134", "bonds_angstrom": {"O118": 1.827, "O48": 1.829, "O238": 1.852, "O88": 1.891, "O82": 1.908}, "iao_charge": 1.25, "iao_charge_in_the_clean_stack": 1.27}, {"atom": "Zr2", "bonds_angstrom": {"O221": 1.956, "O48": 2.006, "O210": 2.011, "O226": 2.035, "O50": 2.2, "O82": 2.766}, "iao_charge": 1.58, "iao_charge_in_the_clean_stack": 1.62}, {"atom": "Zr12", "bonds_angstrom": {"O53": 2.009, "O104": 2.041, "O93": 2.092, "O64": 2.102, "O210": 2.168, "O54": 2.186}, "iao_charge": 1.55, "iao_charge_in_the_clean_stack": 1.6}, {"atom": "O48", "bonds_angstrom": {"Al134": 1.829, "Zr2": 2.006, "Zr24": 2.143}, "bond_angles_degrees": [102.6, 120.1, 129.2], "iao_charge": -0.82, "iao_charge_in_the_clean_stack": -0.79}, {"atom": "Zr22", "bonds_angstrom": {"O41": 1.941, "O64": 2.0, "O117": 2.012, "O244": 2.03, "O94": 2.404}, "iao_charge": 1.65, "iao_charge_in_the_clean_stack": 1.67}, {"atom": "O82", "bonds_angstrom": {"Al131": 1.774, "Al134": 1.908, "Zr8": 2.167, "Zr2": 2.766}, "bond_angles_degrees": [88.7, 90.6, 91.4, 118.2, 129.1, 133.0], "iao_charge": -0.89, "iao_charge_in_the_clean_stack": -0.86}, {"atom": "O86", "bonds_angstrom": {"Zr25": 2.157, "Zr38": 2.183, "Zr37": 2.348, "Zr3": 2.373}, "bond_angles_degrees": [88.4, 90.3, 91.6, 93.1, 112.4, 156.0], "iao_charge": -0.83, "iao_charge_in_the_clean_stack": -0.86}], "distances_across_the_defect_angstrom": {"Al131–Al134": 2.62, "Al134–Zr2": 3.32, "Al131–Zr2": 4.18}, "new_bonds_angstrom": {"Zr2–O82": 2.77, "Zr15–O245": 2.6, "Zr22–O94": 2.4, "O48–Al134": 1.83, "O82–Al134": 1.91, "O88–Al134": 1.89, "O115–Al168": 1.83, "O118–Al134": 1.83, "Al131–O244": 1.74, "Al162–O191": 1.98}, "broken_bonds_angstrom": {"Zr12–O48": 3.65, "Zr22–O82": 3.73, "O86–Al161": 2.62, "O88–Al124": 2.36, "Al134–O191": 4.6, "Al134–O232": 3.61, "Al134–O242": 3.84, "Al168–O244": 2.95}, "largest_move_of_a_host_atom_angstrom": {"within 5 Å": 2.45, "beyond": 0.78}, "included_correction_for_periodic_images_eV": 0.09}], "passivated_in_HSE06": [{"charge": "+6", "net_spin_moment_mu_B": 0, "atoms": [{"atom": "N251", "bonds_angstrom": {"O221": 1.206, "O48": 1.265, "Al134": 2.12}, "bond_angles_degrees": [112.6, 114.0, 131.3], "iao_charge": 0.38}, {"atom": "H252", "bonds_angstrom": {"O238": 1.005}, "iao_charge": 0.37}, {"atom": "Zr12", "bonds_angstrom": {"O53": 1.996, "O104": 2.101, "O93": 2.104, "O64": 2.121, "O54": 2.23, "O210": 2.305, "O117": 2.513}, "iao_charge": 1.59, "iao_charge_in_the_clean_stack": 1.6}, {"atom": "O48", "bonds_angstrom": {"N251": 1.265, "Zr2": 2.27, "Zr24": 2.303}, "bond_angles_degrees": [101.1, 115.4, 132.7], "iao_charge": -0.37, "iao_charge_in_the_clean_stack": -0.79}, {"atom": "Zr15", "bonds_angstrom": {"O179": 1.919, "O44": 2.009, "O103": 2.059, "O50": 2.184, "O226": 2.201, "O66": 2.434}, "iao_charge": 1.6, "iao_charge_in_the_clean_stack": 1.63}, {"atom": "O221", "bonds_angstrom": {"N251": 1.206, "Al131": 2.213, "Zr2": 2.475}, "bond_angles_degrees": [92.6, 114.6, 149.5], "iao_charge_in_the_clean_stack": -0.85}, {"atom": "Zr17", "bonds_angstrom": {"O197": 2.064, "O201": 2.069, "O85": 2.071, "O210": 2.114, "O81": 2.192, "O93": 2.364}, "iao_charge": 1.75, "iao_charge_in_the_clean_stack": 1.7}, {"atom": "O50", "bonds_angstrom": {"Zr2": 2.008, "Al123": 2.027, "Zr15": 2.184}, "bond_angles_degrees": [99.8, 128.8, 131.0], "iao_charge": -0.78, "iao_charge_in_the_clean_stack": -0.82}], "new_bonds_angstrom": {"Zr2–O104": 2.11, "Zr4–O234": 2.64, "Zr12–O117": 2.51, "Zr19–O215": 2.25, "Zr22–O94": 2.6, "Zr33–O53": 2.71, "Zr40–O111": 2.03, "O48–N251": 1.26, "O50–Al123": 2.03, "O115–Al168": 1.87, "Al131–O221": 2.21, "Al131–O244": 1.81, "Al134–N251": 2.12, "O221–N251": 1.21, "O238–H252": 1.01}, "broken_bonds_angstrom": {"Zr12–O48": 3.8, "Zr15–O221": 4.28, "Zr17–O50": 3.14, "Zr20–O194": 3.04, "Zr26–O104": 3.06, "Zr28–O184": 3.01, "Zr33–O215": 2.94, "Zr37–O111": 2.84, "Zr40–O50": 4.47, "O86–Al161": 2.46, "Al123–O221": 3.64, "Al168–O244": 2.4}, "largest_move_of_a_host_atom_angstrom": {"within 5 Å": 2.56, "beyond": 0.81}, "localised_orbitals": [{"eV": 1.46, "spin": "both", "filling": 0.0, "share_on_the_near_atoms": 0.94, "largest_shares": {"N251": 0.46, "O221": 0.26, "O48": 0.16}}], "included_correction_for_periodic_images_eV": 1.65}, {"charge": "+5", "net_spin_moment_mu_B": 1, "atoms": [{"atom": "N251", "bonds_angstrom": {"O221": 1.293, "O48": 1.344, "Al134": 1.954}, "bond_angles_degrees": [107.0, 115.2, 134.5]}, {"atom": "H252", "bonds_angstrom": {"O238": 1.001}, "iao_charge": 0.37}, {"atom": "Zr12", "bonds_angstrom": {"O53": 2.016, "O104": 2.077, "O64": 2.089, "O93": 2.104, "O54": 2.257, "O210": 2.293, "O117": 2.544}, "iao_charge": 1.59, "iao_charge_in_the_clean_stack": 1.6}, {"atom": "O48", "bonds_angstrom": {"N251": 1.344, "Zr2": 2.163, "Zr24": 2.2}, "bond_angles_degrees": [99.6, 113.9, 137.6], "iao_charge": -0.47, "iao_charge_in_the_clean_stack": -0.79}, {"atom": "Zr15", "bonds_angstrom": {"O179": 1.934, "O44": 2.005, "O103": 2.05, "O50": 2.165, "O226": 2.202, "O66": 2.511}, "iao_charge": 1.61, "iao_charge_in_the_clean_stack": 1.63}, {"atom": "O221", "bonds_angstrom": {"N251": 1.293, "Al131": 2.002, "Zr2": 2.319}, "bond_angles_degrees": [93.9, 113.5, 152.3], "iao_charge": -0.4, "iao_charge_in_the_clean_stack": -0.85}, {"atom": "Zr17", "bonds_angstrom": {"O201": 2.069, "O197": 2.073, "O85": 2.077, "O210": 2.095, "O81": 2.198, "O93": 2.33}, "iao_charge": 1.74, "iao_charge_in_the_clean_stack": 1.7}, {"atom": "O50", "bonds_angstrom": {"Al123": 1.969, "Zr2": 2.024, "Zr15": 2.165}, "bond_angles_degrees": [100.1, 125.1, 134.3], "iao_charge": -0.79, "iao_charge_in_the_clean_stack": -0.82}], "new_bonds_angstrom": {"Zr2–O104": 2.19, "Zr12–O117": 2.54, "Zr19–O215": 2.26, "Zr22–O94": 2.56, "Zr33–O53": 2.69, "Zr40–O111": 2.05, "O48–N251": 1.34, "O50–Al123": 1.97, "O115–Al168": 1.9, "Al131–O221": 2.0, "Al131–O244": 1.9, "Al134–N251": 1.95, "O221–N251": 1.29, "O238–H252": 1.0}, "broken_bonds_angstrom": {"Zr12–O48": 3.68, "Zr15–O221": 4.19, "Zr17–O50": 3.21, "Zr20–O194": 2.98, "Zr26–O104": 3.08, "Zr28–O184": 3.01, "Zr33–O215": 2.87, "Zr37–O111": 2.93, "Zr40–O50": 4.46, "Al123–O221": 3.72, "Al168–O244": 2.35}, "largest_move_of_a_host_atom_angstrom": {"within 5 Å": 2.6, "beyond": 0.77}, "hirshfeld_spins": {"N251": 0.54, "O221": 0.22, "O48": 0.12}, "hyperfine_couplings_MHz": [{"atom": "N251", "isotope": "N-14", "isotropic": 42.1, "principal_values": [2.9, 4.3, 119.2]}, {"atom": "O221", "isotope": "O-17", "isotropic": -25.5, "principal_values": [-107.9, 14.2, 17.2]}, {"atom": "O48", "isotope": "O-17", "isotropic": -13.6, "principal_values": [-56.5, 6.4, 9.2]}, {"atom": "Al134", "isotope": "Al-27", "isotropic": -15.9, "principal_values": [-17.9, -17.1, -12.7]}], "localised_orbitals": [{"eV": -0.11, "spin": "up", "filling": 1.0, "share_on_the_near_atoms": 0.92, "largest_shares": {"N251": 0.43, "O221": 0.25, "O48": 0.17}}, {"eV": 3.38, "spin": "down", "filling": 0.0, "share_on_the_near_atoms": 0.92, "largest_shares": {"N251": 0.49, "O221": 0.19, "O48": 0.1}}], "included_correction_for_periodic_images_eV": 0.98}, {"charge": "+4", "net_spin_moment_mu_B": 0, "atoms": [{"atom": "N251", "bonds_angstrom": {"O221": 1.395, "O48": 1.438, "Al134": 1.944, "Zr29": 2.698}, "bond_angles_degrees": [98.1, 98.4, 99.4, 109.1, 119.7, 129.4], "iao_charge": -0.16}, {"atom": "H252", "bonds_angstrom": {"O238": 1.006}, "iao_charge": 0.37}, {"atom": "Zr12", "bonds_angstrom": {"O53": 1.991, "O104": 2.058, "O64": 2.112, "O93": 2.138, "O54": 2.171, "O210": 2.25}, "iao_charge": 1.6, "iao_charge_in_the_clean_stack": 1.6}, {"atom": "O48", "bonds_angstrom": {"N251": 1.438, "Zr2": 2.1, "Zr24": 2.112}, "bond_angles_degrees": [99.5, 107.1, 149.2], "iao_charge": -0.52, "iao_charge_in_the_clean_stack": -0.79}, {"atom": "Zr15", "bonds_angstrom": {"O179": 1.959, "O44": 1.982, "O103": 1.993, "O50": 2.198, "O226": 2.238, "O66": 2.661}, "iao_charge": 1.62, "iao_charge_in_the_clean_stack": 1.63}, {"atom": "O221", "bonds_angstrom": {"N251": 1.395, "Al131": 1.897, "Zr2": 2.111}, "bond_angles_degrees": [100.5, 122.9, 133.5], "iao_charge": -0.49, "iao_charge_in_the_clean_stack": -0.85}, {"atom": "Zr17", "bonds_angstrom": {"O85": 2.062, "O197": 2.068, "O201": 2.086, "O210": 2.174, "O81": 2.237, "O93": 2.239}, "iao_charge": 1.75, "iao_charge_in_the_clean_stack": 1.7}, {"atom": "O50", "bonds_angstrom": {"Al123": 1.907, "Zr2": 1.977, "Zr15": 2.198}, "bond_angles_degrees": [98.1, 115.7, 140.8], "iao_charge": -0.78, "iao_charge_in_the_clean_stack": -0.82}], "new_bonds_angstrom": {"Zr9–O237": 2.3, "Zr19–O215": 2.35, "Zr22–O94": 2.66, "Zr29–N251": 2.7, "Zr40–O111": 2.52, "O48–N251": 1.44, "O50–Al123": 1.91, "O115–Al168": 1.93, "Al131–O221": 1.9, "Al131–O244": 1.96, "Al134–N251": 1.94, "O221–N251": 1.39, "O238–H252": 1.01}, "broken_bonds_angstrom": {"Zr12–O48": 3.51, "Zr15–O221": 4.44, "Zr17–O50": 3.5, "Zr20–O194": 2.89, "Zr28–O184": 3.05, "Zr33–O215": 2.83, "Zr36–O237": 3.14, "Zr40–O50": 4.7, "O86–Al161": 2.71, "Al123–O221": 4.18}, "largest_move_of_a_host_atom_angstrom": {"within 5 Å": 3.03, "beyond": 0.75}, "localised_orbitals": [{"eV": 0.53, "spin": "both", "filling": 1.0, "share_on_the_near_atoms": 0.93, "largest_shares": {"N251": 0.45, "O221": 0.18}}], "included_correction_for_periodic_images_eV": 0.68}, {"charge": "+3", "net_spin_moment_mu_B": 1, "atoms": [{"atom": "N251", "bonds_angstrom": {"O221": 1.397, "O48": 1.433, "Al134": 1.945, "Zr29": 2.728}, "bond_angles_degrees": [97.2, 98.4, 98.6, 109.3, 119.5, 131.0], "iao_charge": -0.17}, {"atom": "H252", "bonds_angstrom": {"O238": 1.013}, "iao_charge": 0.37}, {"atom": "Zr15", "bonds_angstrom": {"O179": 2.002, "O44": 2.023, "O103": 2.088, "O50": 2.193, "O226": 2.293, "O66": 2.612}, "iao_charge": 1.46, "iao_charge_in_the_clean_stack": 1.63}, {"atom": "Zr12", "bonds_angstrom": {"O53": 2.003, "O104": 2.074, "O64": 2.114, "O93": 2.13, "O54": 2.175, "O210": 2.197}, "iao_charge": 1.59, "iao_charge_in_the_clean_stack": 1.6}, {"atom": "O48", "bonds_angstrom": {"N251": 1.433, "Zr24": 2.111, "Zr2": 2.111}, "bond_angles_degrees": [100.6, 107.2, 148.2], "iao_charge": -0.52, "iao_charge_in_the_clean_stack": -0.79}, {"atom": "O221", "bonds_angstrom": {"N251": 1.397, "Al131": 1.885, "Zr2": 2.144}, "bond_angles_degrees": [100.4, 121.2, 136.4], "iao_charge": -0.5, "iao_charge_in_the_clean_stack": -0.85}, {"atom": "Zr17", "bonds_angstrom": {"O85": 2.076, "O201": 2.11, "O197": 2.12, "O210": 2.161, "O93": 2.231, "O81": 2.328}, "iao_charge": 1.64, "iao_charge_in_the_clean_stack": 1.7}, {"atom": "O50", "bonds_angstrom": {"Al123": 1.868, "Zr2": 1.987, "Zr15": 2.193}, "bond_angles_degrees": [94.6, 116.4, 135.9], "iao_charge": -0.77, "iao_charge_in_the_clean_stack": -0.82}], "new_bonds_angstrom": {"Zr9–O237": 2.31, "Zr19–O215": 2.36, "Zr22–O94": 2.63, "Zr29–N251": 2.73, "O48–N251": 1.43, "O50–Al123": 1.87, "O115–Al168": 2.01, "Al131–O221": 1.89, "Al131–O244": 2.04, "Al134–N251": 1.95, "O221–N251": 1.4, "O238–H252": 1.01}, "broken_bonds_angstrom": {"Zr12–O48": 3.51, "Zr15–O221": 4.36, "Zr17–O50": 3.53, "Zr20–O194": 2.85, "Zr28–O184": 3.02, "Zr36–O237": 3.15, "Zr40–O50": 4.69, "O86–Al161": 2.71, "Al123–O221": 4.09}, "largest_move_of_a_host_atom_angstrom": {"within 5 Å": 2.95, "beyond": 0.76}, "hirshfeld_spins": {"Zr15": 0.33, "Zr17": 0.19, "Zr2": 0.13}, "hyperfine_couplings_MHz": [{"atom": "Zr15", "isotope": "Zr-91", "isotropic": -24.4, "principal_values": [-54.8, -13.8, -4.6]}, {"atom": "Zr17", "isotope": "Zr-91", "isotropic": -10.3, "principal_values": [-20.9, -7.9, -2.1]}, {"atom": "Zr2", "isotope": "Zr-91", "isotropic": 10.3, "principal_values": [1.2, 13.7, 15.9]}, {"atom": "O50", "isotope": "O-17", "isotropic": -3.7, "principal_values": [-15.2, 1.8, 2.3]}], "localised_orbitals": [{"eV": 0.81, "spin": "up", "filling": 1.0, "share_on_the_near_atoms": 0.94, "largest_shares": {"N251": 0.45, "O221": 0.18}}, {"eV": 0.81, "spin": "down", "filling": 1.0, "share_on_the_near_atoms": 0.94, "largest_shares": {"N251": 0.45, "O221": 0.18}}, {"eV": 3.03, "spin": "up", "filling": 1.0, "share_on_the_near_atoms": 0.33, "largest_shares": {"Zr15": 0.28, "Zr2": 0.08, "O210": 0.07}}], "included_correction_for_periodic_images_eV": 0.37}, {"charge": "+2", "net_spin_moment_mu_B": 0, "atoms": [{"atom": "N251", "bonds_angstrom": {"H252": 1.022, "O48": 1.455, "Al134": 1.976}, "bond_angles_degrees": [101.4, 104.8, 106.2], "iao_charge": -0.51}, {"atom": "H252", "bonds_angstrom": {"N251": 1.022}, "iao_charge": 0.3}, {"atom": "Zr12", "bonds_angstrom": {"O53": 1.986, "O104": 2.06, "O93": 2.113, "O64": 2.123, "O210": 2.17, "O54": 2.197}, "iao_charge": 1.57, "iao_charge_in_the_clean_stack": 1.6}, {"atom": "O48", "bonds_angstrom": {"N251": 1.455, "Zr2": 2.066, "Zr24": 2.189}, "bond_angles_degrees": [78.4, 115.3, 143.2], "iao_charge": -0.51, "iao_charge_in_the_clean_stack": -0.79}, {"atom": "Al168", "bonds_angstrom": {"O196": 1.749, "O78": 1.78, "O190": 1.784, "O115": 1.859}, "bond_angles_degrees": [85.0, 101.2, 109.6, 116.1, 116.6, 124.8], "iao_charge": 1.36, "iao_charge_in_the_clean_stack": 1.36}, {"atom": "O244", "bonds_angstrom": {"Al131": 1.774, "Al132": 1.855, "Zr22": 2.053}, "bond_angles_degrees": [98.0, 118.7, 122.7], "iao_charge": -0.84, "iao_charge_in_the_clean_stack": -0.83}], "new_bonds_angstrom": {"O48–N251": 1.45, "O115–Al168": 1.86, "Al131–O244": 1.77, "Al134–N251": 1.98, "N251–H252": 1.02}, "broken_bonds_angstrom": {"Zr12–O48": 3.41, "Al168–O244": 2.62}, "largest_move_of_a_host_atom_angstrom": {"within 5 Å": 1.06, "beyond": 0.66}, "included_correction_for_periodic_images_eV": 0.15}, {"charge": "+1", "net_spin_moment_mu_B": 1, "atoms": [{"atom": "N251", "bonds_angstrom": {"H252": 1.027, "Al134": 1.921, "Zr2": 2.264}, "bond_angles_degrees": [101.7, 105.2, 139.9], "iao_charge": -0.64}, {"atom": "H252", "bonds_angstrom": {"N251": 1.027}, "iao_charge": 0.3}, {"atom": "Zr36", "bonds_angstrom": {"O47": 2.042, "O51": 2.063, "O89": 2.07, "O184": 2.113, "O175": 2.124, "O75": 2.245}, "iao_charge": 1.61, "iao_charge_in_the_clean_stack": 1.62}, {"atom": "O237", "bonds_angstrom": {"Zr29": 2.081, "Zr14": 2.226, "Zr9": 2.303}, "bond_angles_degrees": [100.8, 104.0, 137.3], "iao_charge": -0.86, "iao_charge_in_the_clean_stack": -0.89}, {"atom": "O86", "bonds_angstrom": {"Zr25": 2.137, "Zr38": 2.164, "Zr3": 2.301, "Zr37": 2.455}, "bond_angles_degrees": [90.0, 92.5, 94.2, 94.4, 112.2, 153.0], "iao_charge": -0.82, "iao_charge_in_the_clean_stack": -0.86}, {"atom": "Al161", "bonds_angstrom": {"O236": 1.801, "O101": 1.822, "O49": 1.829, "O173": 1.836, "O189": 1.904}, "iao_charge": 1.21, "iao_charge_in_the_clean_stack": 1.18}], "new_bonds_angstrom": {"Zr2–N251": 2.26, "Zr9–O237": 2.3, "Zr22–O53": 2.26, "Al131–O244": 1.82, "Al134–N251": 1.92, "N251–H252": 1.03}, "broken_bonds_angstrom": {"Zr36–O237": 3.11, "O86–Al161": 2.71}, "largest_move_of_a_host_atom_angstrom": {"within 5 Å": 0.88, "beyond": 0.41}, "hirshfeld_spins": {"N251": 0.74}, "hyperfine_couplings_MHz": [{"atom": "N251", "isotope": "N-14", "isotropic": 31.2, "principal_values": [-10.3, -9.5, 113.4]}, {"atom": "H252", "isotope": "H-1", "isotropic": -48.0, "principal_values": [-98.3, -54.8, 9.2]}, {"atom": "Al134", "isotope": "Al-27", "isotropic": -30.8, "principal_values": [-32.8, -32.1, -27.4]}, {"atom": "O238", "isotope": "O-17", "isotropic": -15.1, "principal_values": [-30.8, -7.2, -7.2]}], "localised_orbitals": [{"eV": 3.12, "spin": "down", "filling": 0.0, "share_on_the_near_atoms": 0.96, "largest_shares": {"N251": 0.63}}], "included_correction_for_periodic_images_eV": 0.03}, {"charge": "0", "net_spin_moment_mu_B": 0, "atoms": [{"atom": "N251", "bonds_angstrom": {"H252": 1.025, "Al131": 1.835, "Al134": 1.908, "Zr2": 2.231}, "bond_angles_degrees": [89.2, 95.6, 99.6, 103.1, 120.8, 134.4], "iao_charge": -1.03}, {"atom": "H252", "bonds_angstrom": {"N251": 1.025}, "iao_charge": 0.29}], "new_bonds_angstrom": {"Zr2–N251": 2.23, "Al131–N251": 1.83, "Al134–N251": 1.91, "N251–H252": 1.02}, "largest_move_of_a_host_atom_angstrom": {"within 5 Å": 0.09, "beyond": 0.04}, "included_correction_for_periodic_images_eV": 0.0, "near_atoms_angstrom": {"N251": [-0.25, -0.06, 0.44], "H252": [0.25, 0.06, -0.44], "Al131": [0.02, -1.86, 0.69], "Al134": [1.09, 0.73, 1.54], "Zr2": [-2.11, 0.69, -0.54], "O238": [2.02, 1.27, 0.01], "O48": [-0.76, 1.89, -1.44], "O82": [-0.91, -2.64, -0.53], "O88": [1.75, -2.21, 0.55], "O242": [0.51, 2.49, 1.58], "O118": [2.08, -1.03, -2.01], "Zr24": [0.77, 2.98, -0.4], "O228": [0.11, -2.0, 2.45], "O226": [-2.45, -0.56, -2.18], "O232": [2.62, -0.33, 2.09], "O191": [0.28, 0.7, 3.3], "O221": [-3.27, -0.7, 0.59], "Zr29": [2.99, 0.82, -1.69], "O116": [-2.11, -0.74, 3.05]}}], "hydrogen's_vibrations_in_r²SCAN": {"charge": "0", "stretches_with_only_that_bond's_atoms_moving_per_cm": [{"bond": "N251–H252", "length_angstrom": 1.027, "with_H": {"harmonic": 3351, "anharmonic_fundamental": 3204}, "with_D": {"harmonic": 2449, "anharmonic_fundamental": 2370}}]}, "higher_forms_with_the_passivant": {"charge +6": {"HSE06": [{"eV_higher": 0.2, "net_spin_moment_mu_B": 0, "new_bonds_angstrom": {"Zr4–O234": 2.52, "Zr12–O117": 2.82, "Zr19–O215": 2.21, "Zr22–O94": 2.6, "Zr31–O99": 2.36, "Zr40–O111": 2.09, "O48–N251": 1.26, "O50–Al123": 1.97, "O115–Al168": 1.86, "Al131–O221": 2.17, "Al131–O244": 1.8, "Al134–N251": 2.1, "O221–N251": 1.21, "O238–H252": 1.0}, "broken_bonds_angstrom": {"Zr4–O53": 2.83, "Zr8–O226": 3.09, "Zr12–O48": 3.87, "Zr15–O221": 4.53, "Zr17–O50": 3.33, "Zr20–O194": 3.08, "Zr28–O184": 2.94, "Zr33–O215": 3.08, "Zr40–O50": 4.84, "Zr40–O179": 3.18, "O86–Al161": 2.57, "Al123–O221": 3.68, "Al168–O244": 2.46}}], "r²SCAN": [{"eV_higher": 0.16, "net_spin_moment_mu_B": 0, "new_bonds_angstrom": {"Zr4–O234": 2.46, "Zr12–O117": 2.75, "Zr19–O215": 2.23, "Zr22–O94": 2.54, "Zr31–O99": 2.37, "Zr33–O53": 2.76, "Zr40–O111": 2.1, "O48–N251": 1.28, "O50–Al123": 1.97, "O115–Al168": 1.88, "Al131–O221": 2.15, "Al131–O244": 1.82, "Al134–N251": 2.08, "O221–N251": 1.23, "O238–H252": 1.01}, "broken_bonds_angstrom": {"Zr4–O53": 2.87, "Zr8–O226": 3.06, "Zr12–O48": 3.89, "Zr15–O221": 4.54, "Zr17–O50": 3.28, "Zr20–O194": 3.07, "Zr33–O215": 3.0, "Zr40–O50": 4.81, "Zr40–O179": 3.22, "O86–Al161": 2.48, "Al123–O221": 3.63, "Al168–O244": 2.36}}, {"eV_higher": 0.25, "net_spin_moment_mu_B": 0, "new_bonds_angstrom": {"Zr2–O82": 2.06, "Zr8–O90": 2.41, "Zr9–O237": 2.45, "Zr15–O245": 2.72, "Zr22–O53": 2.54, "Zr22–O103": 2.19, "Zr24–O210": 2.24, "Zr40–O111": 2.48, "O48–N251": 1.25, "O74–Al124": 1.81, "O95–Al124": 1.97, "O115–Al168": 1.82, "Al131–O244": 1.77, "Al134–O176": 1.82, "Al134–O228": 1.76, "Al134–N251": 2.14, "O238–N251": 1.24, "O242–H252": 0.97}, "broken_bonds_angstrom": {"Zr2–O50": 2.99, "Zr12–O48": 4.55, "Zr15–O103": 2.86, "Zr17–O210": 3.85, "Zr24–O238": 3.03, "Zr28–O90": 2.97, "Zr40–O50": 3.14, "Al124–O176": 3.08, "Al124–O228": 3.07, "Al134–O238": 2.98, "Al134–O242": 3.76, "Al168–O244": 3.08}}, {"eV_higher": 1.92, "net_spin_moment_mu_B": 0, "new_bonds_angstrom": {"Zr2–O104": 2.21, "Zr4–O234": 2.6, "Zr12–O117": 2.5, "Zr19–O215": 2.44, "Zr22–O94": 2.53, "Zr29–O47": 2.26, "Zr29–O50": 2.48, "Zr29–O179": 2.13, "Zr31–O99": 2.6, "Zr33–O53": 2.66, "Zr40–O111": 2.05, "O48–N251": 1.25, "O115–Al168": 1.87, "Al131–O244": 1.8, "O191–H252": 1.02, "O238–N251": 1.27}, "broken_bonds_angstrom": {"Zr12–O48": 3.71, "Zr20–O194": 2.95, "Zr26–O104": 2.87, "Zr29–O106": 3.39, "Zr29–O238": 3.61, "Zr40–O50": 3.09, "Zr40–O179": 2.87, "O96–Al146": 2.95, "Al152–O191": 2.7, "Al168–O244": 2.44}}]}, "charge +2": {"r²SCAN": [{"eV_higher": 0.55, "net_spin_moment_mu_B": 0, "new_bonds_angstrom": {"Zr2–O82": 2.33, "Zr2–N251": 2.23, "Zr9–O237": 2.21, "Zr22–O53": 2.09, "O41–Al131": 1.92, "O82–N251": 1.46, "Al131–O244": 1.88, "Al134–N251": 1.95, "N251–H252": 1.02}, "broken_bonds_angstrom": {"Zr4–O41": 3.89, "Zr17–O93": 3.11, "Zr22–O82": 3.85, "Zr36–O237": 3.08, "O86–Al161": 2.65}}, {"eV_higher": 0.91, "net_spin_moment_mu_B": 0, "new_bonds_angstrom": {"Zr2–N251": 2.44, "Zr9–O237": 2.4, "Zr22–O53": 2.29, "Zr22–O103": 2.7, "Al131–O244": 1.8, "Al134–N251": 1.89, "O238–N251": 1.51, "N251–H252": 1.02}, "broken_bonds_angstrom": {"Zr7–O52": 3.01, "Zr36–O237": 3.04, "O86–Al161": 2.64}}, {"eV_higher": 1.1, "net_spin_moment_mu_B": 0, "new_bonds_angstrom": {"Zr2–N251": 2.34, "Zr9–O237": 2.48, "O118–H252": 0.97, "Al131–N251": 1.91, "Al134–N251": 1.89, "O238–N251": 1.56}, "broken_bonds_angstrom": {"Zr7–O52": 3.07, "Zr36–O237": 3.09, "O86–Al161": 2.66}}, {"eV_higher": 1.55, "net_spin_moment_mu_B": 0, "new_bonds_angstrom": {"Zr2–N251": 2.36, "Zr22–O53": 2.52, "O115–Al126": 2.14, "O116–N251": 1.61, "Al131–O244": 2.13, "Al131–N251": 2.06, "Al134–N251": 1.99, "O238–H252": 0.98}, "broken_bonds_angstrom": {"O86–Al161": 2.63, "O96–Al146": 2.78, "O116–Al123": 2.58}}, {"eV_higher": 5.57, "net_spin_moment_mu_B": 0, "new_bonds_angstrom": {"Zr9–O237": 2.37, "Zr12–O117": 2.79, "Zr19–O215": 2.41, "Zr22–O94": 2.54, "Zr29–N251": 2.79, "Zr33–O53": 2.67, "O48–N251": 1.46, "O50–Al123": 1.85, "O115–Al168": 2.1, "Al131–O221": 1.86, "Al131–O244": 2.09, "Al134–N251": 1.95, "O221–N251": 1.41, "O238–H252": 1.03}, "broken_bonds_angstrom": {"Zr12–O48": 3.48, "Zr15–O221": 4.29, "Zr17–O50": 3.49, "Zr28–O184": 2.93, "Zr36–O237": 2.99, "Zr40–O50": 4.6, "O86–Al161": 2.6, "Al123–O221": 4.04}}]}, "charge +1": {"r²SCAN": [{"eV_higher": 0.05, "net_spin_moment_mu_B": 1, "new_bonds_angstrom": {"Zr2–N251": 2.28, "Zr22–O53": 2.27, "Al131–O244": 1.84, "Al134–N251": 1.92, "N251–H252": 1.03}}, {"eV_higher": 0.11, "net_spin_moment_mu_B": 1, "new_bonds_angstrom": {"Zr2–N251": 2.22, "Zr31–O99": 2.53, "Zr36–O52": 2.39, "O118–H252": 0.96, "Al131–N251": 1.87, "Al134–N251": 1.9}, "broken_bonds_angstrom": {"Zr7–O52": 3.58, "Zr36–O184": 3.14}}, {"eV_higher": 0.29, "net_spin_moment_mu_B": 1, "new_bonds_angstrom": {"Zr2–N251": 2.55, "Zr22–O53": 2.42, "Al131–O244": 2.11, "Al131–N251": 1.96, "Al134–N251": 1.92, "N251–H252": 1.02}}, {"eV_higher": 0.47, "net_spin_moment_mu_B": 1, "new_bonds_angstrom": {"Zr2–N251": 2.22, "Al131–N251": 1.88, "Al134–N251": 1.9, "O238–H252": 0.98}}]}, "charge 0": {"HSE06": [{"eV_higher": 0.2, "net_spin_moment_mu_B": 0, "new_bonds_angstrom": {"Zr2–N251": 2.21, "O88–Al158": 1.93, "O115–Al126": 2.14, "O116–Al131": 1.88, "Al123–O245": 2.2, "Al128–O195": 2.12, "Al131–O221": 2.05, "Al131–N251": 1.84, "Al133–O232": 1.94, "Al134–N251": 1.9, "N251–H252": 1.02}, "broken_bonds_angstrom": {"Zr40–O50": 3.04, "O88–Al131": 3.84, "O116–Al123": 2.56, "Al124–O232": 2.8}}], "r²SCAN": [{"eV_higher": 0.16, "net_spin_moment_mu_B": 0, "new_bonds_angstrom": {"Zr2–N251": 2.22, "O88–Al158": 1.94, "O115–Al126": 2.14, "O116–Al131": 1.89, "Al123–O245": 2.23, "Al128–O195": 2.13, "Al131–O221": 2.05, "Al131–N251": 1.84, "Al133–O232": 1.94, "Al134–N251": 1.9, "N251–H252": 1.03}, "broken_bonds_angstrom": {"Zr7–O114": 2.86, "O88–Al131": 3.84, "O116–Al123": 2.55, "Al124–O232": 2.82}}, {"eV_higher": 0.76, "net_spin_moment_mu_B": 0, "new_bonds_angstrom": {"Zr2–N251": 2.01, "O88–H252": 0.97, "O115–Al126": 2.18, "O116–Al131": 1.93, "Al131–O221": 1.97, "Al131–N251": 1.81, "Al134–N251": 1.83}, "broken_bonds_angstrom": {"Zr40–O50": 3.1, "O88–Al131": 3.27, "O116–Al123": 2.33}}, {"eV_higher": 1.14, "net_spin_moment_mu_B": 0, "new_bonds_angstrom": {"Zr2–N251": 2.0, "Zr31–O99": 2.49, "Zr36–O52": 2.39, "O118–H252": 0.98, "Al131–N251": 1.8, "Al134–N251": 1.85}, "broken_bonds_angstrom": {"Zr7–O52": 3.57, "Zr36–O184": 3.17}}]}}, "run_times": ["r²SCAN relaxation in our DFT code, 20 runs (249 to 250 atoms): 46 to 981 s each on 16 vCPUs (AMD EPYC, AMD EPYC 9755, Intel Xeon).", "search of the defect's forms with the learned potential PET-MAD, 4 runs (249 to 251 atoms): 270 to 532 s each on 16 vCPUs (AMD EPYC).", "r²SCAN single point with a search for lower states in our DFT code, 4 runs (249 to 250 atoms): 138 to 379 s each on 16 vCPUs (AMD EPYC).", "r²SCAN rough single points on the proposed forms in our DFT code, 5 runs (249 to 251 atoms): 104 to 269 s each on 16 vCPUs (AMD EPYC, Intel Xeon).", "relaxations with a learned potential, and not DFT, 12 runs (249 to 251 atoms): 4 to 18 s each on one shared H100.", "r²SCAN relaxation in our DFT code, 47 runs (249 to 251 atoms): 12 to 32 s each on one H100.", "r²SCAN single point with a search for lower states in our DFT code, 9 runs (249 to 251 atoms): 13 to 27 s each on one H100.", "HSE06 relaxation in our DFT code (250 atoms): 357 s on 16 vCPUs (AMD EPYC).", "HSE06 single point with a search for lower states in our DFT code (250 atoms): 613 s on 32 vCPUs (AMD EPYC).", "HSE06 relaxation in our DFT code, 17 runs (249 to 251 atoms): 19 to 80 s each on one H100.", "HSE06 single point with a search for lower states in our DFT code, 12 runs (249 to 251 atoms): 35 to 62 s each on one H100.", "HISS single point with a search for lower states in our DFT code, 6 runs (249 to 250 atoms): 638 to 3,236 s each on 32 vCPUs (AMD EPYC, Intel Xeon).", "TASK single point with a search for lower states in our DFT code, 6 runs (249 to 250 atoms): 159 to 881 s each on 16 vCPUs (AMD EPYC, Intel Xeon).", "HISS single point with a search for lower states in our DFT code, 7 runs (251 atoms): 51 to 59 s each on one H100.", "TASK single point with a search for lower states in our DFT code, 7 runs (251 atoms): 13 to 20 s each on one H100.", "r²SCAN displacements of hydrogen in our DFT code (251 atoms): 358 s on 16 vCPUs (AMD EPYC 9755)."]}